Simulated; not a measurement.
{"formula": "CsSmCdSe3", "space_group": "Cmcm", "property": "relaxed structure and ground state", "method": {"name": "PBE", "program": "VASP 6.6.1", "in_general": "The crystal is relaxed with density functional theory in VASP, a plane-wave PAW code, using PBE, a GGA functional, with spin. DFT starts from a learned potential's guess (PET-MAD or PET-OMat) where that lies near the starting structure, and from the starting structure too where the guess goes far. A few collinear magnetic orders are tried wherever a moment survives, and the relaxation keeps the starting symmetry unless such an order lowers it. All this is at 0 K, for perfectly ordered crystals, without zero-point energy, spin–orbit coupling, a Hubbard U or long-range dispersion forces. VASP gives the energies, forces and stresses, and our own optimiser moves the atoms and the cell, with the stress corrected for the finite cutoff.", "caveats": ["Holding 4f in the core can leave false steps in formation energy against La and Lu, which keep it in the valence. We haven't measured them in PBE. A frozen 4f shell overstates the lanthanides' contraction. In our r²SCAN tests against measured cells, insulators' volumes were typically 2% too large with Pr or Nd and 1 to 2% too small with Dy to Tm, against 0.5% too large with Y, La or Lu.", "Our PAW files hold the 4f electrons of Sm in the core, as those of a trivalent ion, so its 4f moments and levels are left out unless a method treats that shell by name."]}, "notes": ["Sm is calculated as trivalent, with its 4f electrons held in the core, so their moment and levels are left out.", "Holding 4f in the core can leave false steps in formation energy against La and Lu, which keep it in the valence. We haven't measured them in PBE. A frozen 4f shell overstates the lanthanides' contraction. In our r²SCAN tests against measured cells, insulators' volumes were typically 2% too large with Pr or Nd and 1 to 2% too small with Dy to Tm, against 0.5% too large with Y, La or Lu."], "structure": {"cell": {"a": 4.366, "b": 16.359, "c": 11.353}, "sites": [["Cs", "4c", 0, 0.2554, 0.25], ["Sm", "4a", 0, 0, 0], ["Cd", "4c", 0, 0.5377, 0.25], ["Se", "4c", 0, 0.9387, 0.25], ["Se", "8f", 0, 0.3818, 0.5501]], "relaxed_in": "PBE", "starting_structure": "a measured one from the Crystallography Open Database", "before_relaxation": {"space_group": "Cmcm", "cell": {"a": 4.3, "b": 15.779, "c": 11.201}, "sites": [["Cs", "4c", 0, 0.2575, 0.25], ["Sm", "4a", 0, 0, 0], ["Cd", "4c", 0, 0.5407, 0.25], ["Se", "4c", 0, 0.9397, 0.25], ["Se", "8f", 0, 0.3783, 0.5488]]}}, "values": {"volume_Å3_per_atom": 33.79, "density_g_per_cm3": 5.18, "formation_energy_eV_per_atom": -1.377, "band_gap_eV": 2.02, "least_direct_gap_eV": 2.02, "magnetic_order_without_4f_moments": "none"}, "measured": ["Measured at 153 K: a = 4.300 Å, b = 15.779 Å and c = 11.201 Å (Mitchell et al., Inorganic Chemistry, 2003; COD 4313791). The relaxed volume is 6.7% larger. In the measured cell, the relaxed fractional coordinates put every atom within 0.06 Å of its measured place."], "notes_on_the_results": {"notes": ["Relaxed CsSmCdSe₃: space group Cmcm, 12 atoms in the primitive cell, 33.79 Å³ per atom, 5.18 g/cm³", "Neighbours: Cs has 8 Se (2 at 3.71, 4 at 3.87 and 2 at 3.99 Å). Sm has 6 Se (4 at 2.97 and 2 at 3.01 Å) [SmSe₆ octahedron, angles 85 to 95°]. Cd has 4 Se (2 at 2.62 and 2 at 2.72 Å) [CdSe₄ tetrahedron, angles 107 to 120°]. Se1 has 2 Cd at 2.72 Å (107° apart), 2 Sm at 3.01 Å and 2 Cs at 3.71 Å. Se2 has 1 Cd at 2.62 Å, 2 Sm at 2.97 Å and 3 Cs (2 at 3.87 and 1 at 3.99 Å). The shortest Sm–Cd distance is 3.63 Å.", "Formation energy: −1.377 eV per atom, from bcc Cs (space group Im-3m), rhombohedral Sm (space group R-3m), hcp Cd (space group P6_3/mmc) and trigonal Se (space group P3_121).", "Magnetism: no moments survive from a start with parallel spins. Sm's 4f moment is left out, since its 4f electrons are held in the core.", "Band gap (PBE): 2.02 eV, direct, at Γ."]}, "run_times": {"this_calculation": ["VASP, PBE single point, 2 runs (12 atoms): 54 s (81 k-points) and 82 s (20 k-points, spin-polarised, light settings) on 16 vCPUs (AMD EPYC).", "The learned potential PET-OMat, finite-difference Hessian to precondition DFT's relaxation (12 atoms): 8 s on 4 vCPUs (Intel Xeon).", "VASP, PBE relaxation (12 atoms, 20 k-points, 3 steps): 98 s on 16 vCPUs (AMD EPYC).", "VASP, PBE single point with band energies (12 atoms, 24 k-points, bands at 53 k-points): 2.7 min on 16 vCPUs (AMD EPYC).", "Together these used 1.8 vCPU-hours."]}}